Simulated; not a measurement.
{"formula": "CaCO3", "space_group": "R-3c", "property": "Seebeck coefficient against doping and temperature", "of": {"carriers": "electrons"}, "method": {"name": "Boltzmann equation at a constant relaxation time, on HSE06's bands with spin–orbit coupling, as our own script fitted them to its levels and r²SCAN's", "program": "The DFT code and BoltzTraP2 26.3.1"}, "notes": ["BoltzTraP2 interpolated the bands from 155 k-points that symmetry leaves distinct, and misses further points near the edges by about 2 meV.", "Each mass is that of one parabolic band with as many electrons and the same conductivity or Seebeck coefficient.", "The values without an axis are for grains of all orientations side by side.", "While one sign of carrier conducts, the coefficient depends on how the relaxation time changes with energy, and not on its length. The second set of values has scattering in proportion to the density of states, which in doped crystals missed measurements by more, nearly always falling short, and sometimes had the wrong sign.", "Doping only moves the Fermi level in the static crystal's bands, which is crude at 10²¹ per cm³. Phonon drag and polarons are left out, and whether the crystal can be so doped or so heated isn't calculated.", "The remaining notes are on the crystal's structure and ground state.", "The gap in r²SCAN is typically 20 to 30% too narrow, by our tests."], "caution": "Some of these results are doubtful; see the notes after them.", "values": {"net_doping_per_cm3": [1e+18, 1e+19, 1e+20, 1e+21], "seebeck_coefficient_microvolt_per_K": {"300 K": [-623, -426, -236, -101], "600 K": [-742, -543, -348, -175], "900 K": [-801, -603, -406, -217]}, "seebeck_coefficient_with_scattering_by_density_of_states_microvolt_per_K": {"300 K": [-557, -360, -173, -27], "600 K": [-655, -457, -262, -91], "900 K": [-722, -524, -327, -147]}, "seebeck_coefficient_by_axis_microvolt_per_K": {"a": {"300 K": [-621, -424, -233, -96], "600 K": [-738, -540, -345, -174], "900 K": [-802, -604, -407, -219]}, "c": {"300 K": [-628, -431, -243, -110], "600 K": [-748, -550, -354, -176], "900 K": [-800, -602, -405, -213]}}, "conductivity_over_relaxation_time_1e18_per_ohm_m_s": {"300 K": [0.016, 0.16, 1.6, 14], "600 K": [0.014, 0.14, 1.4, 12], "900 K": [0.012, 0.12, 1.1, 11]}, "conductivity_over_relaxation_time_by_axis_1e18_per_ohm_m_s": {"a": {"300 K": [0.017, 0.17, 1.6, 14], "600 K": [0.014, 0.14, 1.4, 12], "900 K": [0.012, 0.12, 1.1, 11]}, "c": {"300 K": [0.015, 0.15, 1.5, 15], "600 K": [0.014, 0.14, 1.4, 13], "900 K": [0.012, 0.12, 1.2, 11]}}, "fermi_level_above_the_conduction_band_bottom_eV": {"300 K": [-0.12, -0.06, 0.01, 0.11], "600 K": [-0.31, -0.19, -0.07, 0.08], "900 K": [-0.53, -0.35, -0.17, 0.03]}, "conductivity_mass_in_electron_masses": {"300 K": [1.7, 1.7, 1.8, 2.0], "600 K": [2.0, 2.1, 2.1, 2.3], "900 K": [2.4, 2.4, 2.5, 2.6]}, "seebeck_mass_in_electron_masses": {"300 K": [2.7, 2.7, 2.8, 3.6], "600 K": [3.4, 3.4, 3.5, 3.8], "900 K": [3.6, 3.6, 3.6, 3.7]}, "highest_power_factor_over_relaxation_time_1e10_W_per_m_K2_s": {"300 K": 14, "600 K": 38, "900 K": 50}, "doping_at_that_power_factor_per_cm3": {"300 K": 1e+21, "600 K": 1e+21, "900 K": 1e+21}, "seebeck_coefficient_at_that_power_factor_microvolt_per_K": {"300 K": -101, "600 K": -175, "900 K": -217}, "gap_of_these_bands_eV": 7.13}, "structure": {"cell": {"a": 5.004, "c": 16.967}, "sites": [["Ca", "6b", 0, 0, 0], ["C", "6a", 0, 0, 0.25], ["O", "18e", 0.2571, 0, 0.25]], "relaxed_in": "r²SCAN", "starting_structure": "a measured one from the Crystallography Open Database"}, "ground_state": {"method": "r²SCAN", "program": "dft", "energy_above_hull_meV_per_atom": 0, "magnetic_order": "none"}, "notes_on_the_results": {"notes": ["The bands are r²SCAN's, corrected by a fit to HSE06's own levels at 55 k-points. Near the edges the fit misses a point that is left out of it by about 4 meV, on average.", "The bands have a gap of 7.13 eV, against a gap of 5.80 eV in r²SCAN with spin–orbit coupling.", "Within 0.3 eV of their bottom, the conduction bands have minima at a point near k = (0, 0, 1) (2 valleys). Here k is in the reciprocal axes of the conventional cell. Valleys with a barrier of under 15 meV between them count as one.", "The highest power factor is sought among the dopings of 10¹⁷ to 10²¹ per cm³ that give the coefficient the carriers' own sign, and leave the Fermi level within 0.5 eV of the gap. At 300, 600 and 900 K it is still rising at one of those limits."], "on_the_method": {"known_error": "In our only tests with gaps over 1 eV in r²SCAN, on three oxides and TiCoSb, whose gaps reach 2.2 eV, it fell short of all 14 measured coefficients, typically by a third."}}, "run_times": {"this_property": ["r²SCAN+SOC single point with band energies, 2 runs (10 atoms, 108 k-points): 11 s (bands at 40 k-points) and 15 s (bands at 155 k-points) on 16 vCPUs (AMD EPYC).", "r²SCAN+SOC single point with band energies, 3 runs (10 atoms, 108 k-points): from 10 s to 14 s (both of those: bands at 10 k-points) on 4 vCPUs (AMD EPYC), summing to 34 s.", "Gaussian-process model of a hybrid's correction to the bands, 3 runs: 1 s each on 4 vCPUs (AMD EPYC), summing to 3 s.", "HSE06+SOC single point with band energies, 2 runs (10 atoms, 50 k-points, light settings): 44 s (bands at 20 k-points) and 59 s (bands at 25 k-points) on 16 vCPUs (AMD EPYC).", "BoltzTraP2, band interpolation and Boltzmann transport (10 atoms, 8 bands, 155 irreducible k-points): 7 s on 4 vCPUs (AMD EPYC).", "BoltzTraP2, band interpolation and search for valleys (10 atoms, 8 bands, 155 irreducible k-points): 3 s on 4 vCPUs (AMD EPYC).", "Together these used 38 vCPU-minutes."]}}